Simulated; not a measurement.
{"material": "amorphous Ge₄₂S₅₈", "family": "infrared chalcogenide glasses", "design": {"base": "Ge", "second": "S", "second_percent": 58, "third": null, "third_percent": 0, "fourth": null, "fourth_percent": 0}, "nominal_atomic_percent": {"Ge": 42.0, "S": 58.0}, "method": "One cell of this glass, which learned potentials quenched from the melt and DFT then relaxed. One cell's values scatter about the glass's. The melts were cooled under a load, which was chosen to bring six trial glasses near their measured densities. So fast a quench leaves more disorder than a real glass has, and the composition may really crystallise or unmix. VASP then calculated the cells in r²SCAN+rVV10 at one k-point, without spin. A cell counts as relaxed if no force is over 0.15 eV/Å. A learned potential proposes how the ions follow a strain or a field, and directions in which it slides are pinned. That can leave one cell's modulus a fifth too high. The moduli are Voigt's averages, an upper bound. Neighbours are counted within 0.4 Å of the sum of their covalent radii but not across four-membered rings, and their means are over the atoms. The mean bond length averages each kind of bond's median. The formation energy is from the elements' crystals and molecules, whose runs had their own cutoff and k-meshes, with no correction. The electrons' responses are plain r²SCAN's. The spectrum is of independent electrons on a finer mesh, with the empty bands raised by HSE06's shift. Tauc's line is fitted where α is 100,000 to 400,000 per cm. The index is at 1550 nm, from that spectrum alone. The index leaves out the defects' absorption, below the Tauc gap or under 0.25 eV in r²SCAN. A nearly gapless cell's index can be a fifth from the others'.", "check_against_measurements": {"summary": "Against measurements on chalcogenide films and glasses, this method's mean error, and its root-mean-square error in a change, were: density 3% low and 4% (32 cases, and 1 with no value); Young's modulus 14% low and 20% (32 cases); index 7% high and 11% (18 cases); dielectric constant κ 4% high and 24% (8 cases, and 2 with no value); Tauc gap 22% low and 29% (27 cases). Over amorphous materials of all sorts, they were 1% high and 2% for 50 bond lengths, and 1% high and 13% for 53 coordination numbers. Between like materials the Tauc gap did no better than predicting no change. There were too few cases to judge dielectric constant κ. No formation energy or thermal conductivity was compared.", "properties": {"density": {"bar": "met", "least_change_taken_as_resolved": "10%"}, "Young's modulus": {"bar": "missed, with an error in a change of 20%, against a bar of 13% and 44% for predicting no change", "least_change_taken_as_resolved": "22%"}, "refractive index": {"bar": "missed, with an error in a change of 11%, against a bar of 3.5% and 22% for predicting no change", "least_change_taken_as_resolved": "13%"}, "mean bond length": {"bar": "missed, with an error in a change of 2.7% among films, against a bar of 2% and 22% for predicting no change", "least_change_taken_as_resolved": "4%"}, "mean coordination number": {"bar": "missed, with an error in a change of 13% (15% among films), against a bar of 10% and 69% for predicting no change", "least_change_taken_as_resolved": "17%"}}, "failed": {"Tauc gap, between like materials": "an error in a change of 29%, against a bar of 9% and 24% for predicting no change"}}, "atoms_in_the_cell": {"Ge": 42, "S": 58}, "density_g_per_cm3": 3.282, "youngs_modulus_gpa": 27.975, "mean_coordination": 2.8, "mean_bond_length_angstrom": 2.292, "formation_energy_ev_per_atom": -0.225, "bulk_modulus_gpa": 17.808, "shear_modulus_gpa": 11.297, "failures": [], "structure_from_the_learned_potential": {"cubic_cell_side_angstrom": 13.498, "positions_angstrom": {"Ge": [[2.12, 3.909, 2.918], [0.757, 3.071, 12.79], [7.809, 1.73, 1.716], [12.375, 11.529, 8.308], [4.349, 4.061, 9.422], [6.096, 9.99, 13.332], [9.912, 4.651, 2.853], [13.34, 8.263, 7.352], [13.006, 13.172, 12.091], [5.274, 6.133, 12.125], [1.839, 12.441, 12.877], [7.401, 6.269, 9.693], [7.091, 4.933, 4.671], [7.299, 12.471, 6.304], [4.3, 1.463, 1.484], [4.746, 8.115, 10.66], [3.496, 6.618, 7.238], [5.894, 7.064, 5.509], [9.843, 11.141, 4.105], [5.482, 8.345, 1.577], [3.157, 13.094, 3.025], [12.871, 0.109, 9.647], [12.349, 8.093, 4.147], [10.163, 2.98, 12.783], [6.927, 4.89, 2.014], [4.142, 10.816, 3.722], [6.602, 10.38, 3.866], [11.368, 2.03, 9.026], [0.058, 0.79, 3.042], [7.117, 12.641, 12.866], [12.336, 10.404, 2.373], [13.073, 6.496, 2.305], [5.144, 1.792, 4.915], [0.985, 8.204, 10.579], [2.782, 0.842, 9.901], [9.982, 0.126, 6.733], [11.721, 10.132, 11.237], [5.486, 11.818, 9.977], [2.625, 2.017, 5.979], [12.885, 7.85, 0.121], [2.438, 8.024, 4.277], [10.608, 4.697, 10.172]], "S": [[7.377, 10.266, 5.979], [8.773, 13.449, 4.862], [3.204, 12.214, 9.643], [3.548, 9.306, 1.998], [8.128, 11.163, 2.52], [9.347, 5.332, 4.866], [6.946, 2.925, 5.672], [1.243, 3.574, 4.886], [0.179, 9.861, 0.699], [0.63, 10.331, 7.52], [6.322, 4.7, 8.54], [9.536, 2.659, 10.353], [0.039, 9.99, 4.217], [11.467, 7.817, 6.192], [6.805, 8.093, 3.368], [1.153, 7.017, 12.422], [6.515, 8.306, 9.311], [0.446, 10.334, 10.946], [12.976, 7.233, 9.293], [4.404, 9.963, 11.834], [8.768, 0.251, 0.347], [4.074, 4.341, 11.664], [11.293, 12.301, 2.49], [1.722, 5.905, 1.985], [10.805, 10.18, 9.192], [6.154, 0.198, 11.221], [11.108, 5.073, 12.261], [3.952, 6.135, 4.685], [5.465, 11.927, 0.736], [12.437, 3.997, 9.126], [1.264, 12.561, 1.788], [8.408, 12.952, 8.186], [5.094, 6.172, 0.956], [7.961, 10.611, 12.31], [2.901, 8.271, 9.388], [1.422, 2.303, 1.516], [1.321, 6.966, 6.293], [4.566, 1.88, 9.076], [2.619, 4.69, 8.238], [1.751, 0.096, 4.756], [8.859, 5.859, 1.331], [4.289, 3.468, 2.767], [3.563, 9.704, 5.54], [11.707, 12.297, 6.321], [10.733, 8.8, 2.706], [9.497, 6.241, 8.947], [6.797, 3.235, 0.444], [12.074, 4.499, 2.341], [11.087, 8.267, 12.287], [2.389, 1.286, 12.113], [11.102, 11.966, 12.317], [12.338, 1.678, 12.984], [9.629, 2.402, 2.8], [6.179, 0.755, 2.944], [1.008, 1.265, 8.608], [5.263, 13.188, 6.123], [7.47, 5.917, 11.88], [10.581, 2.222, 6.943]]}}, "structure_relaxed_by_dft": {"cubic_cell_side_angstrom": 13.543, "positions_angstrom": {"Ge": [[2.2, 3.894, 2.887], [0.805, 3.08, 12.823], [7.855, 1.696, 1.716], [12.404, 11.623, 8.315], [4.346, 4.168, 9.692], [6.093, 9.797, 13.287], [10.017, 4.582, 2.889], [13.378, 8.311, 7.265], [13.071, 13.221, 12.119], [4.692, 6.514, 12.351], [1.901, 12.489, 12.801], [7.284, 6.473, 9.9], [7.215, 4.863, 4.712], [7.341, 12.543, 6.353], [4.393, 1.378, 1.501], [4.654, 8.051, 10.317], [3.478, 6.72, 7.415], [6.024, 6.993, 5.567], [9.921, 11.141, 4.118], [5.636, 8.21, 1.643], [3.212, 13.055, 3.007], [12.926, 0.157, 9.671], [12.426, 8.08, 4.005], [10.2, 2.889, 12.889], [7.013, 4.853, 2.148], [4.205, 10.773, 3.718], [6.656, 10.426, 3.937], [11.363, 2.081, 9.131], [0.085, 0.712, 2.934], [7.073, 12.538, 12.931], [12.413, 10.424, 2.266], [13.182, 6.455, 2.173], [5.169, 1.781, 4.977], [1.012, 8.333, 10.417], [2.784, 0.919, 9.907], [10.003, 0.23, 6.763], [11.742, 10.195, 11.229], [5.37, 11.728, 9.997], [2.636, 1.976, 5.941], [12.992, 7.881, 13.525], [2.555, 7.945, 4.297], [10.508, 4.736, 10.326]], "S": [[7.382, 10.338, 6.075], [8.825, 13.487, 4.879], [3.074, 12.308, 9.66], [3.684, 9.255, 2.023], [8.167, 11.222, 2.571], [9.497, 5.172, 4.946], [6.931, 2.905, 5.815], [1.342, 3.617, 4.886], [0.227, 9.896, 0.587], [0.555, 10.422, 7.393], [6.316, 4.775, 8.781], [9.51, 2.642, 10.449], [0.11, 9.951, 4.077], [11.553, 7.78, 6.049], [6.926, 8.166, 3.497], [1.21, 7.103, 12.261], [6.531, 8.426, 9.063], [0.401, 10.427, 10.904], [12.946, 7.37, 9.236], [4.481, 9.937, 11.686], [8.728, 0.189, 0.314], [4.184, 4.303, 11.886], [11.372, 12.325, 2.468], [1.801, 5.86, 1.858], [10.786, 10.318, 9.193], [6.069, 0.046, 11.305], [10.993, 5.06, 12.428], [4.053, 6.06, 4.848], [5.453, 11.741, 0.737], [12.392, 4.065, 9.303], [1.334, 12.567, 1.703], [8.457, 13.07, 8.223], [5.229, 6.04, 1.386], [7.99, 10.547, 12.365], [2.804, 8.759, 9.127], [1.501, 2.29, 1.49], [1.343, 6.969, 6.316], [4.549, 1.982, 9.119], [2.568, 4.93, 8.626], [1.75, 0.061, 4.693], [8.92, 5.85, 1.451], [4.36, 3.377, 2.795], [3.588, 9.683, 5.557], [11.763, 12.49, 6.348], [10.812, 8.82, 2.576], [9.428, 6.309, 9.165], [6.869, 3.248, 0.505], [12.181, 4.45, 2.295], [11.148, 8.287, 12.246], [2.403, 1.305, 12.135], [11.14, 12.037, 12.329], [12.425, 1.64, 13.101], [9.749, 2.323, 2.734], [6.255, 0.712, 2.989], [0.981, 1.391, 8.647], [5.286, 13.25, 6.176], [7.067, 6.481, 12.084], [10.579, 2.333, 7.044]]}}, "run_times": ["melt and quench on a learned NEP in LAMMPS, and an anneal on PET-MAD-S 1.6, 6 runs (100 atoms): 1,227 to 1,414 s each on 4 vCPUs (AMD EPYC).", "r²SCAN+rVV10 relaxation in VASP, 6 runs (100 atoms): 282 to 1,413 s each on 16 vCPUs (AMD EPYC).", "r²SCAN response to a field in VASP, 4 runs (100 atoms): 868 to 2,356 s each on 16 vCPUs (AMD EPYC, Intel Xeon).", "r²SCAN+rVV10 force constants in VASP, 4 runs (100 atoms): 428 to 745 s each on 16 vCPUs (AMD EPYC).", "r²SCAN+rVV10 elastic constants in VASP, 6 runs (100 atoms): 608 to 1,185 s each on 16 vCPUs (AMD EPYC).", "HSE06 levels in VASP, 4 runs (100 atoms): 107 to 184 s each on 16 vCPUs (AMD EPYC).", "r²SCAN optical spectrum in VASP, 4 runs (100 atoms): 365 to 634 s each on 16 vCPUs (AMD EPYC, Intel Xeon)."]}